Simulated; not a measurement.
{"formula": "HgCr2S4", "space_group": "Fd-3m", "property": "relaxed structure and ground state", "method": {"name": "r²SCAN+D3", "program": "dft", "in_general": "The crystal is relaxed with density functional theory in a plane-wave PAW code, using r²SCAN+D3, with spin. That is r²SCAN, a meta-GGA functional, with the D3(BJ) correction for dispersion forces. DFT starts from a learned potential's guess (PET-MAD or PET-OMat) where that lies near the starting structure, and from the starting structure too where the guess goes far. A few collinear magnetic orders are tried wherever a moment survives, and the relaxation keeps the starting symmetry unless such an order lowers it. All this is at 0 K, for perfectly ordered crystals, without zero-point energy, spin–orbit coupling or a Hubbard U. D3 adds an attraction between pairs of atoms, whose strength goes by their elements and their numbers of neighbours. It is used with Becke–Johnson damping and without its three-body term. D4 has one, but its pair terms differ too, since they depend on charges and have other fitted numbers. In the binding between layers, chains or molecules, that difference outweighed the triples in about half of 38 crystals that we compared. For some elements the pairs' strength can change abruptly with the number of neighbours, which put steps of up to 75 meV per atom in the energies of their measured crystals as we scaled the cells. Such steps turned up with Cr, Mn, Fe, Co, Ni, Ge, Mo, Tc, Ru, Pd, In, Sn, W, Re, Tl and Pb, though seldom with some of them."}, "notes": ["The dispersion term of r²SCAN+D3 can change abruptly with an atom's number of neighbours. As we scaled measured crystals' cells, this put steps of up to 53 meV per atom in the energies of some with Cr. We didn't check this crystal or its elements' references for such a step. One could make its cell and energy wrong."], "caution": "Some of these results are doubtful; see the notes after them.", "values": {"volume_Å3_per_atom": 19.15, "density_g_per_cm3": 5.36, "formation_energy_eV_per_atom": -0.894, "band_gap_eV": 0.38, "least_direct_gap_eV": 0.46, "magnetic_order": "ferromagnetic", "net_spin_moment_μB_per_formula_unit": 6.0, "largest_atomic_spin_moment_μB": 2.78}, "structure": {"origin_choice": 2, "cell": {"a": 10.236}, "sites": [["Hg", "8a", 0.125, 0.125, 0.125], ["Cr", "16d", 0.5, 0.5, 0.5], ["S", "32e", 0.2656, 0.2656, 0.2656]], "relaxed_in": "r²SCAN+D3", "starting_structure": "a calculated one from the Materials Project", "before_relaxation": {"space_group": "Fd-3m", "origin_choice": 2, "cell": {"a": 10.3}, "sites": [["Hg", "8a", 0.125, 0.125, 0.125], ["Cr", "16d", 0.5, 0.5, 0.5], ["S", "32e", 0.2659, 0.2659, 0.2659]]}}, "notes_on_the_results": {"notes": ["Relaxed HgCr₂S₄: space group Fd-3m, 14 atoms in the primitive cell, 19.15 Å³ per atom, 5.36 g/cm³", "Neighbours: Hg has 4 S at 2.49 Å [HgS₄ tetrahedron]. Cr has 6 S at 2.41 Å [CrS₆ octahedron, angles 82 to 98°]. S has 3 Cr at 2.41 Å and 1 Hg at 2.49 Å. The shortest Cr–Cr distance is 3.62 Å.", "Formation energy: −0.894 eV per atom, from solid Hg (space group R-3m), antiferromagnetic bcc Cr (space group Im-3m) and orthorhombic S₈ (space group Fddd).", "D3's coefficients for Cr aren't steady in this crystal. As its lengths go from 85% to 102%, their change moves D3's energy by 53 meV per atom, by the program s-dftd3. In our tests of HSE06+D3, crystals in which it moved by over 8 meV per atom typically came out 2% larger in volume than in r²SCAN+rVV10, and others 3% smaller. So this cell and its energy may be false.", "Magnetism: ferromagnetic, with a net moment of 6.00 μB per formula unit (μ₀M = 0.522 T). The moments within atomic spheres, whose radii are about 0.4 of each atom's shortest bond and so grow with it, are Cr 2.78, S −0.06 μB.", "This is the lowest state found from six collinear starts. On the structure relaxed from parallel spins, rougher runs with fewer k-points give the states these energies in meV per Cr, by the share of Cr–Cr pairs that are opposed: parallel, 0; 1/4 at 3.62 Å and half at 6.27 Å, +11.6; 1/3 at 3.62 Å and 2/3 at 6.27 Å, +14.8; 2/3 at 3.62 Å and 1/3 at 6.27 Å, +42. With each relaxed and with the full k-points, the best other state lies 11.3 meV per Cr higher. The gap depends on that small lead: on the k-points of the final runs in r²SCAN+D3, the opposed order at +11.3 meV per Cr has a gap about 0.8 eV wider than this one's. The list leaves out further states, from +50 up.", "Band gap (r²SCAN+D3): 0.38 eV, from the top of the valence bands at a point near k = (0.22, 0.22, 0) in the majority spin to the bottom of the conduction bands at Γ in the other. At their nearest, the two edges' k-points lie 0.19 Å⁻¹ apart. The least direct gap within one spin is 0.46 eV, at Γ. Here k is in the reciprocal axes of the conventional cell."], "on_the_method": {"caveats": ["D3's coefficients for Cr aren't steady in this crystal. As its lengths go from 85% to 102%, their change moves D3's energy by 53 meV per atom, by the program s-dftd3. In our tests of HSE06+D3, crystals in which it moved by over 8 meV per atom typically came out 2% larger in volume than in r²SCAN+rVV10, and others 3% smaller. So this cell and its energy may be false.", "D3's coefficients change steeply with this crystal's size, which may have given it a false cell, energy, modulus or magnetic order."]}}, "run_times": {"this_calculation": ["r²SCAN+D3 single point, 9 runs: from 7 s (14 atoms, 4×4×4 k-mesh, light settings) to 31 s (28 atoms, 32 k-points, spin-polarised, light settings) on 4 vCPUs (Intel Xeon), summing to 2.6 min.", "r²SCAN+D3 single point (28 atoms, 108 k-points, spin-polarised): 23 s on 16 vCPUs (Intel Xeon).", "r²SCAN+D3 relaxation, 2 runs (spin-polarised, 4 steps): 9 s (28 atoms, 25 k-points) and 18 s (14 atoms, 4×4×4 k-mesh) on 16 vCPUs (AMD EPYC).", "r²SCAN+D3 single point with band energies (14 atoms, 6×6×6 k-mesh, bands at 33 k-points, spin-polarised): 6 s on 16 vCPUs (AMD EPYC).", "r²SCAN+D3 single point with band energies (14 atoms, 6×6×6 k-mesh, bands at 11 k-points, spin-polarised): 19 s on 4 vCPUs (Intel Xeon).", "s-dftd3, D3 dispersion energies at several volumes (14 atoms): 1 s on 4 vCPUs (AMD EPYC).", "Together these used 27 vCPU-minutes."]}}